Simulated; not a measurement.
{"material": "amorphous Sm₀.₈Sc₀.₂O₁.₅ on 4H-SiC", "family": "amorphous insulators on GaN and silicon carbide", "design": {"channel": "4H-SiC", "host": "Sm", "guest": "Sc", "share": 0.2, "nitrogen": 0}, "what": "one periodic stack of amorphous Sm₀.₈Sc₀.₂O₁.₅ and 4H-SiC(0001), with two interfaces", "formula": "Sc7Sm29C120H24O66Si120", "method": "Quenched from the melt with the learned potential PET-MAD, and partly relaxed in r²SCAN (our DFT code) with the channel's inner planes held. The barriers use this stack's line-up, HSE06 edges for the channel, and dielectric-dependent PBE0 edges for the vibrating glass. The channel is two mirrored halves, whose backs are capped with hydrogen and face each other across a gap.", "check_against_measurements": {"summary": "Barriers for holes were compared with 18 photoemission values from three groups, mostly of simple oxides on GaN. A change of insulator within one group's values was 0.63 eV off, against 1.03 eV for predicting no change, but among the metal oxides alone it was hardly better than predicting no change. Barriers for electrons failed the same check (1.6 eV off, no better than no change), and oxynitrides, the interface's own dipole and the other properties are unchecked.", "properties": {"barrier for holes": {"bar": "missed, with an error in a change of 0.63 eV, where 0.5 was allowed and predicting no change gives 1.03", "least_change_taken_as_resolved": "0.65 eV"}}, "failed": {"barrier for electrons": "an error in a change of 1.63 eV, against a bar of 0.50 and 1.60 for predicting no change"}}, "known_limit": "Against 12 measured cases on GaN and SiC, ten of this method's conduction edges were within about 0.8 eV, as often high as low. MgO's was about 3 eV too low, and that of an oxide of Al and Ti 1.5 eV too high. So a change in the barrier for electrons between insulators was no better than predicting none. Where our DFT code holds a lanthanide's 4f shell in the core, it uses pslibrary's PAW files with an added f projector. That projector was set by agreement with VASP, so a repeat in VASP isn't wholly independent.", "caveats": ["The learned potential treated Sm as Y. DFT has Sm with its 4f shell in the core, so the edges leave out any 4f levels.", "By our own rule, a cell is partly crystallised if its cations' strongest Bragg peak is over half a perfect crystal's. Glassy ones have 0.15 to 0.4 of it, and some lie between.", "The hybrid's gaps of these glasses can miss those of real films by about 2 eV either way. Silica's is 9.9 eV against a measured 8.9 (Afanas'ev and Stesmans, 2000), and MgO's barriers on GaN are 2.3 eV for holes and 0.1 for electrons, against a measured 1.2 and 2.8 (Supardan and colleagues, 2019)."], "caution": "Some of these results are doubtful; see the notes after them.", "quench_ps": 13.8, "partly_crystallised": false, "strongest_bragg_peak_of_the_cations": 0.456, "barriers_ev": {"electrons": 0.719, "holes": 1.606}, "r2scan_gap_at_one_k_point_ev": 1.031, "largest_force_left_ev_angstrom": 0.749, "structure_from_learned_potential": {"lattice_angstrom": [[9.228, 5.328, 0.0], [-9.228, 5.328, 0.0], [0.0, 0.0, 45.056]], "sites_fractional": [["Si", 0.0009, 0.5126, 0.609], ["Si", 0.1741, 0.843, 0.6098], ["Si", 0.9988, 0.0034, 0.6008], ["Si", 0.1621, 0.3408, 0.6095], ["Si", 0.3296, 0.67, 0.6093], ["Si", 0.3347, 0.1735, 0.6087], ["Si", 0.4952, 0.503, 0.6094], ["Si", 0.6615, 0.8337, 0.6107], ["Si", 0.5052, 0.0065, 0.6089], ["Si", 0.6637, 0.3371, 0.6101], ["Si", 0.8287, 0.6677, 0.6098], ["Si", 0.8352, 0.1766, 0.6089], ["C", 0.1671, 0.6747, 0.5942], ["C", 0.3372, 0.0076, 0.5949], ["C", 0.1657, 0.1722, 0.595], ["C", 0.3304, 0.5022, 0.5948], ["C", 0.4997, 0.8365, 0.595], ["C", 0.4991, 0.3386, 0.5946], ["C", 0.6646, 0.67, 0.5956], ["C", 0.8305, 0.0032, 0.5957], ["C", 0.6689, 0.1734, 0.5945], ["C", 0.8304, 0.504, 0.595], ["C", 0.9995, 0.8351, 0.5956], ["C", 0.9994, 0.3418, 0.5946], ["Si", 0.1671, 0.6681, 0.5527], ["Si", 0.3346, 0.0011, 0.5528], ["Si", 0.1673, 0.1684, 0.5519], ["Si", 0.3327, 0.5004, 0.5528], ["Si", 0.4996, 0.8334, 0.553], ["Si", 0.5003, 0.3343, 0.5528], ["Si", 0.6656, 0.6666, 0.5531], ["Si", 0.8317, 0.0002, 0.5521], ["Si", 0.6671, 0.1685, 0.5527], ["Si", 0.8322, 0.5001, 0.5529], ["Si", 0.9998, 0.8324, 0.5522], ["Si", 1.0, 0.3357, 0.5527], ["C", 0.1667, 0.5, 0.5385], ["C", 0.3333, 0.8333, 0.5385], ["C", 0.1667, 1.0, 0.5385], ["C", 0.3333, 0.3333, 0.5385], ["C", 0.5, 0.6667, 0.5385], ["C", 0.5, 0.1667, 0.5385], ["C", 0.6667, 0.5, 0.5385], ["C", 0.8333, 0.8333, 0.5385], ["C", 0.6667, 1.0, 0.5385], ["C", 0.8333, 0.3333, 0.5385], ["C", 0.0, 0.6667, 0.5385], ["C", 0.0, 0.1667, 0.5385], ["Si", 0.1667, 0.5, 0.4965], ["Si", 0.3333, 0.8333, 0.4965], ["Si", 0.1667, 1.0, 0.4965], ["Si", 0.3333, 0.3333, 0.4965], ["Si", 0.5, 0.6667, 0.4965], ["Si", 0.5, 0.1667, 0.4965], ["Si", 0.6667, 0.5, 0.4965], ["Si", 0.8333, 0.8333, 0.4965], ["Si", 0.6667, 1.0, 0.4965], ["Si", 0.8333, 0.3333, 0.4965], ["Si", 0.0, 0.6667, 0.4965], ["Si", 0.0, 0.1667, 0.4965], ["C", 0.1667, 0.6667, 0.4825], ["C", 0.3333, 0.0, 0.4825], ["C", 0.1667, 0.1667, 0.4825], ["C", 0.3333, 0.5, 0.4825], ["C", 0.5, 0.8333, 0.4825], ["C", 0.5, 0.3333, 0.4825], ["C", 0.6667, 0.6667, 0.4825], ["C", 0.8333, 0.0, 0.4825], ["C", 0.6667, 0.1667, 0.4825], ["C", 0.8333, 0.5, 0.4825], ["C", 0.0, 0.8333, 0.4825], ["C", 0.0, 0.3333, 0.4825], ["Si", 0.1667, 0.6667, 0.4406], ["Si", 0.3333, 0.0, 0.4406], ["Si", 0.1667, 0.1667, 0.4406], ["Si", 0.3333, 0.5, 0.4406], ["Si", 0.5, 0.8333, 0.4406], ["Si", 0.5, 0.3333, 0.4406], ["Si", 0.6667, 0.6667, 0.4406], ["Si", 0.8333, 0.0, 0.4406], ["Si", 0.6667, 0.1667, 0.4406], ["Si", 0.8333, 0.5, 0.4406], ["Si", 0.0, 0.8333, 0.4406], ["Si", 0.0, 0.3333, 0.4406], ["C", 1.0, 0.5, 0.4267], ["C", 0.1667, 0.8333, 0.4267], ["C", 0.0, 0.0, 0.4267], ["C", 0.1667, 0.3333, 0.4267], ["C", 0.3333, 0.6667, 0.4267], ["C", 0.3333, 0.1667, 0.4267], ["C", 0.5, 0.5, 0.4267], ["C", 0.6667, 0.8333, 0.4267], ["C", 0.5, 1.0, 0.4267], ["C", 0.6667, 0.3333, 0.4267], ["C", 0.8333, 0.6667, 0.4267], ["C", 0.8333, 0.1667, 0.4267], ["Si", 1.0, 0.5, 0.3847], ["Si", 0.1667, 0.8333, 0.3847], ["Si", 0.0, 0.0, 0.3847], ["Si", 0.1667, 0.3333, 0.3847], ["Si", 0.3333, 0.6667, 0.3847], ["Si", 0.3333, 0.1667, 0.3847], ["Si", 0.5, 0.5, 0.3847], ["Si", 0.6667, 0.8333, 0.3847], ["Si", 0.5, 1.0, 0.3847], ["Si", 0.6667, 0.3333, 0.3847], ["Si", 0.8333, 0.6667, 0.3847], ["Si", 0.8333, 0.1667, 0.3847], ["C", 0.1667, 0.6667, 0.3707], ["C", 0.3333, 0.0, 0.3707], ["C", 0.1667, 0.1667, 0.3707], ["C", 0.3333, 0.5, 0.3707], ["C", 0.5, 0.8333, 0.3707], ["C", 0.5, 0.3333, 0.3707], ["C", 0.6667, 0.6667, 0.3707], ["C", 0.8333, 0.0, 0.3707], ["C", 0.6667, 0.1667, 0.3707], ["C", 0.8333, 0.5, 0.3707], ["C", 0.0, 0.8333, 0.3707], ["C", 0.0, 0.3333, 0.3707], ["H", 0.1667, 0.6667, 0.347], ["H", 0.3333, 0.0, 0.347], ["H", 0.1667, 0.1667, 0.347], ["H", 0.3333, 0.5, 0.347], ["H", 0.5, 0.8333, 0.347], ["H", 0.5, 0.3333, 0.347], ["H", 0.6667, 0.6667, 0.347], ["H", 0.8333, 0.0, 0.347], ["H", 0.6667, 0.1667, 0.347], ["H", 0.8333, 0.5, 0.347], ["H", 0.0, 0.8333, 0.347], ["H", 0.0, 0.3333, 0.347], ["Si", 0.0051, 0.4993, 0.9979], ["Si", 0.1731, 0.8346, 0.9999], ["Si", 0.0032, 0.9977, 0.0005], ["Si", 0.1676, 0.3317, 0.9987], ["Si", 0.3371, 0.6651, 0.0011], ["Si", 0.3416, 0.1673, 0.999], ["Si", 0.4993, 0.4982, 0.0001], ["Si", 0.6664, 0.8301, 0.9997], ["Si", 0.5044, 0.0007, 0.0009], ["Si", 0.6717, 0.3352, 0.0021], ["Si", 0.8424, 0.6678, 0.9997], ["Si", 0.8367, 0.1657, 0.9983], ["C", 0.1687, 0.6652, 0.0138], ["C", 0.3382, 0.0016, 0.0144], ["C", 0.172, 0.1669, 0.013], ["C", 0.3334, 0.4968, 0.0146], ["C", 0.5028, 0.8334, 0.0147], ["C", 0.5032, 0.3339, 0.0143], ["C", 0.6703, 0.6649, 0.0134], ["C", 0.8348, 0.9989, 0.0135], ["C", 0.6718, 0.1671, 0.0142], ["C", 0.8399, 0.5005, 0.0139], ["C", 0.0052, 0.8335, 0.0146], ["C", 0.0017, 0.3323, 0.0131], ["Si", 0.1665, 0.666, 0.0555], ["Si", 0.3338, 0.0002, 0.0559], ["Si", 0.1679, 0.167, 0.0553], ["Si", 0.3329, 0.4991, 0.0559], ["Si", 0.5005, 0.8334, 0.0561], ["Si", 0.5005, 0.3333, 0.056], ["Si", 0.6674, 0.6666, 0.0554], ["Si", 0.8334, 1.0, 0.0554], ["Si", 0.6679, 0.1671, 0.056], ["Si", 0.8346, 0.4999, 0.0558], ["Si", 0.0008, 0.8333, 0.0559], ["Si", 0.0003, 0.3333, 0.0552], ["C", 0.1667, 0.5, 0.0697], ["C", 0.3333, 0.8333, 0.0697], ["C", 0.1667, 1.0, 0.0697], ["C", 0.3333, 0.3333, 0.0697], ["C", 0.5, 0.6667, 0.0697], ["C", 0.5, 0.1667, 0.0697], ["C", 0.6667, 0.5, 0.0697], ["C", 0.8333, 0.8333, 0.0697], ["C", 0.6667, 1.0, 0.0697], ["C", 0.8333, 0.3333, 0.0697], ["C", 0.0, 0.6667, 0.0697], ["C", 0.0, 0.1667, 0.0697], ["Si", 0.1667, 0.5, 0.1118], ["Si", 0.3333, 0.8333, 0.1118], ["Si", 0.1667, 1.0, 0.1118], ["Si", 0.3333, 0.3333, 0.1118], ["Si", 0.5, 0.6667, 0.1118], ["Si", 0.5, 0.1667, 0.1118], ["Si", 0.6667, 0.5, 0.1118], ["Si", 0.8333, 0.8333, 0.1118], ["Si", 0.6667, 1.0, 0.1118], ["Si", 0.8333, 0.3333, 0.1118], ["Si", 0.0, 0.6667, 0.1118], ["Si", 0.0, 0.1667, 0.1118], ["C", 0.1667, 0.6667, 0.1258], ["C", 0.3333, 0.0, 0.1258], ["C", 0.1667, 0.1667, 0.1258], ["C", 0.3333, 0.5, 0.1258], ["C", 0.5, 0.8333, 0.1258], ["C", 0.5, 0.3333, 0.1258], ["C", 0.6667, 0.6667, 0.1258], ["C", 0.8333, 0.0, 0.1258], ["C", 0.6667, 0.1667, 0.1258], ["C", 0.8333, 0.5, 0.1258], ["C", 0.0, 0.8333, 0.1258], ["C", 0.0, 0.3333, 0.1258], ["Si", 0.1667, 0.6667, 0.1677], ["Si", 0.3333, 0.0, 0.1677], ["Si", 0.1667, 0.1667, 0.1677], ["Si", 0.3333, 0.5, 0.1677], ["Si", 0.5, 0.8333, 0.1677], ["Si", 0.5, 0.3333, 0.1677], ["Si", 0.6667, 0.6667, 0.1677], ["Si", 0.8333, 0.0, 0.1677], ["Si", 0.6667, 0.1667, 0.1677], ["Si", 0.8333, 0.5, 0.1677], ["Si", 0.0, 0.8333, 0.1677], ["Si", 0.0, 0.3333, 0.1677], ["C", 1.0, 0.5, 0.1815], ["C", 0.1667, 0.8333, 0.1815], ["C", 0.0, 0.0, 0.1815], ["C", 0.1667, 0.3333, 0.1815], ["C", 0.3333, 0.6667, 0.1815], ["C", 0.3333, 0.1667, 0.1815], ["C", 0.5, 0.5, 0.1815], ["C", 0.6667, 0.8333, 0.1815], ["C", 0.5, 1.0, 0.1815], ["C", 0.6667, 0.3333, 0.1815], ["C", 0.8333, 0.6667, 0.1815], ["C", 0.8333, 0.1667, 0.1815], ["Si", 1.0, 0.5, 0.2235], ["Si", 0.1667, 0.8333, 0.2235], ["Si", 0.0, 0.0, 0.2235], ["Si", 0.1667, 0.3333, 0.2235], ["Si", 0.3333, 0.6667, 0.2235], ["Si", 0.3333, 0.1667, 0.2235], ["Si", 0.5, 0.5, 0.2235], ["Si", 0.6667, 0.8333, 0.2235], ["Si", 0.5, 1.0, 0.2235], ["Si", 0.6667, 0.3333, 0.2235], ["Si", 0.8333, 0.6667, 0.2235], ["Si", 0.8333, 0.1667, 0.2235], ["C", 0.1667, 0.6667, 0.2375], ["C", 0.3333, 0.0, 0.2375], ["C", 0.1667, 0.1667, 0.2375], ["C", 0.3333, 0.5, 0.2375], ["C", 0.5, 0.8333, 0.2375], ["C", 0.5, 0.3333, 0.2375], ["C", 0.6667, 0.6667, 0.2375], ["C", 0.8333, 0.0, 0.2375], ["C", 0.6667, 0.1667, 0.2375], ["C", 0.8333, 0.5, 0.2375], ["C", 0.0, 0.8333, 0.2375], ["C", 0.0, 0.3333, 0.2375], ["H", 0.1667, 0.6667, 0.2613], ["H", 0.3333, 0.0, 0.2613], ["H", 0.1667, 0.1667, 0.2613], ["H", 0.3333, 0.5, 0.2613], ["H", 0.5, 0.8333, 0.2613], ["H", 0.5, 0.3333, 0.2613], ["H", 0.6667, 0.6667, 0.2613], ["H", 0.8333, 0.0, 0.2613], ["H", 0.6667, 0.1667, 0.2613], ["H", 0.8333, 0.5, 0.2613], ["H", 0.0, 0.8333, 0.2613], ["H", 0.0, 0.3333, 0.2613], ["Sm", 0.2351, 0.2678, 0.6821], ["O", 0.4644, 0.7062, 0.8534], ["O", 0.6502, 0.3388, 0.6465], ["O", 0.1777, 0.8574, 0.6454], ["Sm", 0.5652, 0.2014, 0.9345], ["O", 0.1243, 0.2551, 0.8268], ["O", 0.4936, 0.5084, 0.6462], ["Sm", 0.9761, 0.7869, 0.8715], ["O", 0.8123, 0.7848, 0.9057], ["O", 0.0023, 0.5314, 0.6449], ["O", 0.21, 0.8264, 0.8549], ["O", 0.2738, 0.1678, 0.8856], ["Sm", 0.2389, 0.6276, 0.8655], ["O", 0.5087, 0.6982, 0.7544], ["Sc", 0.1124, 0.1962, 0.8702], ["O", 0.7379, 0.7888, 0.799], ["Sm", 0.4967, 0.9077, 0.7451], ["O", 0.3068, 0.2525, 0.7575], ["O", 0.7875, 0.3944, 0.8223], ["O", 0.9525, 0.433, 0.7559], ["Sm", 0.6758, 0.5957, 0.934], ["O", 0.1829, 0.8395, 0.9644], ["O", 0.9883, 0.9847, 0.8543], ["Sm", 0.7434, 0.4143, 0.8717], ["O", 0.7725, 0.2223, 0.7021], ["O", 0.0171, 0.1425, 0.9122], ["Sm", 0.3124, 0.2674, 0.8041], ["O", 0.8575, 0.6632, 0.9642], ["O", 0.2563, 0.0817, 0.7001], ["Sm", 0.4899, 0.6967, 0.8039], ["O", 0.6574, 0.8227, 0.9637], ["Sm", 0.9739, 0.3638, 0.6768], ["O", 0.498, 0.4847, 0.8005], ["Sm", 0.9003, 0.024, 0.8126], ["O", 0.3311, 0.1843, 0.6447], ["O", 0.7268, 0.9615, 0.727], ["Sm", 0.0123, 0.7239, 0.6761], ["O", 0.4734, 0.8897, 0.6975], ["Sc", 0.6475, 0.068, 0.8765], ["O", 0.7273, 0.0342, 0.8402], ["Sm", 0.165, 0.0161, 0.7421], ["O", 0.4558, 0.02, 0.9037], ["Sm", 0.4501, 0.1263, 0.6759], ["O", 0.7644, 0.2412, 0.9033], ["Sm", 0.8983, 0.1703, 0.7429], ["O", 0.6194, 0.3978, 0.9122], ["O", 0.2162, 0.6057, 0.8159], ["Sm", 0.4782, 0.4751, 0.7396], ["O", 0.3474, 0.6629, 0.9656], ["O", 0.9568, 0.5666, 0.8935], ["Sc", 0.0045, 0.6532, 0.7475], ["O", 0.251, 0.6762, 0.9145], ["O", 0.9922, 0.6687, 0.7939], ["Sm", 0.2353, 0.8276, 0.8044], ["O", 0.0069, 0.4989, 0.9614], ["O", 0.6502, 0.9162, 0.9019], ["O", 0.3141, 0.0698, 0.8181], ["O", 0.8356, 0.1636, 0.962], ["Sm", 0.7281, 0.3541, 0.7323], ["Sc", 0.3446, 0.049, 0.8633], ["Sm", 0.9734, 0.3274, 0.9255], ["O", 0.9785, 0.8042, 0.7231], ["O", 0.5138, 0.6292, 0.9096], ["O", 0.8265, 0.6655, 0.6466], ["O", 0.1598, 0.4082, 0.8911], ["O", 0.0385, 0.2278, 0.7043], ["O", 0.5237, 0.0207, 0.6447], ["Sm", 0.7466, 0.5816, 0.8047], ["O", 0.4869, 0.4892, 0.9643], ["Sc", 0.6454, 0.506, 0.672], ["Sc", 0.6396, 0.7416, 0.8759], ["O", 0.1064, 0.8667, 0.9105], ["O", 0.1474, 0.3353, 0.6454], ["Sm", 0.9926, 0.4332, 0.8017], ["O", 0.3605, 0.1711, 0.9627], ["Sm", 0.6412, 0.1373, 0.8073], ["O", 0.5502, 0.3444, 0.7037], ["O", 0.9713, 0.0171, 0.7636], ["Sc", 0.0777, 0.6895, 0.9312], ["Sm", 0.6945, 0.0144, 0.6782], ["O", 0.6164, 0.1484, 0.7581], ["O", 0.471, 0.8971, 0.7963], ["Sm", 0.4607, 0.8411, 0.9314], ["Sm", 0.1769, 0.0659, 0.9308], ["O", 0.0027, 0.9931, 0.9647], ["O", 0.7444, 0.6192, 0.8555], ["O", 0.8413, 0.1793, 0.6449], ["O", 0.3386, 0.4734, 0.7046], ["O", 0.5618, 0.1736, 0.8537], ["O", 0.1618, 0.3322, 0.9626], ["O", 0.9412, 0.5385, 0.7049], ["Sm", 0.4579, 0.6727, 0.6794], ["Sm", 0.8297, 0.965, 0.9323], ["O", 0.8656, 0.1934, 0.792], ["O", 0.515, 0.0098, 0.965], ["O", 0.7354, 0.5532, 0.7553], ["O", 0.2226, 0.8399, 0.7544], ["Sm", 0.7734, 0.7949, 0.7428], ["Sm", 0.316, 0.4974, 0.9314], ["O", 0.644, 0.6464, 0.7025], ["O", 0.3222, 0.6625, 0.6446], ["O", 0.6587, 0.8358, 0.647]]}, "structure_after_r2scan": {"lattice_angstrom": [[9.228, 5.328, 0.0], [-9.228, 5.328, 0.0], [0.0, 0.0, 45.056]], "sites_fractional": [["Si", 0.9994, 0.5098, 0.6082], ["Si", 0.1775, 0.8408, 0.6086], ["Si", 0.9987, 0.002, 0.6008], ["Si", 0.1632, 0.3376, 0.6082], ["Si", 0.328, 0.6667, 0.6077], ["Si", 0.3338, 0.1702, 0.6072], ["Si", 0.4938, 0.5006, 0.6079], ["Si", 0.6612, 0.831, 0.61], ["Si", 0.5084, 0.0047, 0.607], ["Si", 0.6642, 0.3351, 0.609], ["Si", 0.8261, 0.6631, 0.6099], ["Si", 0.8369, 0.1779, 0.6082], ["C", 0.1661, 0.6721, 0.5934], ["C", 0.3388, 0.0059, 0.5938], ["C", 0.1652, 0.1695, 0.5937], ["C", 0.3302, 0.5005, 0.5937], ["C", 0.4991, 0.8332, 0.5941], ["C", 0.4984, 0.3364, 0.5939], ["C", 0.6645, 0.6679, 0.595], ["C", 0.8306, 0.0022, 0.5955], ["C", 0.6702, 0.1728, 0.5935], ["C", 0.8301, 0.5023, 0.5943], ["C", 0.9998, 0.8333, 0.5964], ["C", 0.0011, 0.3413, 0.5939], ["Si", 0.1669, 0.6676, 0.5523], ["Si", 0.335, 0.0007, 0.5524], ["Si", 0.167, 0.1678, 0.5515], ["Si", 0.3326, 0.5001, 0.5524], ["Si", 0.4996, 0.8325, 0.5526], ["Si", 0.5003, 0.3339, 0.5525], ["Si", 0.6656, 0.6661, 0.553], ["Si", 0.8319, 0.0001, 0.5521], ["Si", 0.6677, 0.1687, 0.5523], ["Si", 0.832, 0.4998, 0.5528], ["Si", 0.9997, 0.8321, 0.5523], ["Si", 0.0002, 0.3356, 0.5525], ["C", 0.1667, 0.5, 0.5385], ["C", 0.3333, 0.8333, 0.5385], ["C", 0.1667, 1.0, 0.5385], ["C", 0.3333, 0.3333, 0.5385], ["C", 0.5, 0.6667, 0.5385], ["C", 0.5, 0.1667, 0.5385], ["C", 0.6667, 0.5, 0.5385], ["C", 0.8333, 0.8333, 0.5385], ["C", 0.6667, 1.0, 0.5385], ["C", 0.8333, 0.3333, 0.5385], ["C", 0.0, 0.6667, 0.5385], ["C", 0.0, 0.1667, 0.5385], ["Si", 0.1667, 0.5, 0.4965], ["Si", 0.3333, 0.8333, 0.4965], ["Si", 0.1667, 1.0, 0.4965], ["Si", 0.3333, 0.3333, 0.4965], ["Si", 0.5, 0.6667, 0.4965], ["Si", 0.5, 0.1667, 0.4965], ["Si", 0.6667, 0.5, 0.4965], ["Si", 0.8333, 0.8333, 0.4965], ["Si", 0.6667, 1.0, 0.4965], ["Si", 0.8333, 0.3333, 0.4965], ["Si", 0.0, 0.6667, 0.4965], ["Si", 0.0, 0.1667, 0.4965], ["C", 0.1667, 0.6667, 0.4825], ["C", 0.3333, 0.0, 0.4825], ["C", 0.1667, 0.1667, 0.4825], ["C", 0.3333, 0.5, 0.4825], ["C", 0.5, 0.8333, 0.4825], ["C", 0.5, 0.3333, 0.4825], ["C", 0.6667, 0.6667, 0.4825], ["C", 0.8333, 0.0, 0.4825], ["C", 0.6667, 0.1667, 0.4825], ["C", 0.8333, 0.5, 0.4825], ["C", 0.0, 0.8333, 0.4825], ["C", 0.0, 0.3333, 0.4825], ["Si", 0.1667, 0.6667, 0.4406], ["Si", 0.3333, 0.0, 0.4406], ["Si", 0.1667, 0.1667, 0.4406], ["Si", 0.3333, 0.5, 0.4406], ["Si", 0.5, 0.8333, 0.4406], ["Si", 0.5, 0.3333, 0.4406], ["Si", 0.6667, 0.6667, 0.4406], ["Si", 0.8333, 0.0, 0.4406], ["Si", 0.6667, 0.1667, 0.4406], ["Si", 0.8333, 0.5, 0.4406], ["Si", 0.0, 0.8333, 0.4406], ["Si", 0.0, 0.3333, 0.4406], ["C", 1.0, 0.5, 0.4267], ["C", 0.1667, 0.8333, 0.4267], ["C", 0.0, 0.0, 0.4267], ["C", 0.1667, 0.3333, 0.4267], ["C", 0.3333, 0.6667, 0.4267], ["C", 0.3333, 0.1667, 0.4267], ["C", 0.5, 0.5, 0.4267], ["C", 0.6667, 0.8333, 0.4267], ["C", 0.5, 1.0, 0.4267], ["C", 0.6667, 0.3333, 0.4267], ["C", 0.8333, 0.6667, 0.4267], ["C", 0.8333, 0.1667, 0.4267], ["Si", 1.0, 0.5, 0.3847], ["Si", 0.1667, 0.8333, 0.3847], ["Si", 0.0, 0.0, 0.3847], ["Si", 0.1667, 0.3333, 0.3847], ["Si", 0.3333, 0.6667, 0.3847], ["Si", 0.3333, 0.1667, 0.3847], ["Si", 0.5, 0.5, 0.3847], ["Si", 0.6667, 0.8333, 0.3847], ["Si", 0.5, 1.0, 0.3847], ["Si", 0.6667, 0.3333, 0.3847], ["Si", 0.8333, 0.6667, 0.3847], ["Si", 0.8333, 0.1667, 0.3847], ["C", 0.1667, 0.6667, 0.3707], ["C", 0.3333, 0.0, 0.3707], ["C", 0.1667, 0.1667, 0.3707], ["C", 0.3333, 0.5, 0.3707], ["C", 0.5, 0.8333, 0.3707], ["C", 0.5, 0.3333, 0.3707], ["C", 0.6667, 0.6667, 0.3707], ["C", 0.8333, 0.0, 0.3707], ["C", 0.6667, 0.1667, 0.3707], ["C", 0.8333, 0.5, 0.3707], ["C", 0.0, 0.8333, 0.3707], ["C", 0.0, 0.3333, 0.3707], ["H", 0.1667, 0.6667, 0.347], ["H", 0.3333, 0.0, 0.347], ["H", 0.1667, 0.1667, 0.347], ["H", 0.3333, 0.5, 0.347], ["H", 0.5, 0.8333, 0.347], ["H", 0.5, 0.3333, 0.347], ["H", 0.6667, 0.6667, 0.347], ["H", 0.8333, 0.0, 0.347], ["H", 0.6667, 0.1667, 0.347], ["H", 0.8333, 0.5, 0.347], ["H", 0.0, 0.8333, 0.347], ["H", 0.0, 0.3333, 0.347], ["Si", 0.001, 0.4978, 0.9995], ["Si", 0.17, 0.8316, 0.9994], ["Si", 0.9971, 0.9961, 0.9997], ["Si", 0.1642, 0.3299, 0.9985], ["Si", 0.3322, 0.6574, 0.9998], ["Si", 0.3329, 0.1627, 1.0], ["Si", 0.5001, 0.4988, 0.0007], ["Si", 0.6641, 0.8248, 0.9999], ["Si", 0.498, 0.9938, 0.0007], ["Si", 0.6679, 0.3335, 0.0096], ["Si", 0.8369, 0.6671, 0.0005], ["Si", 0.8348, 0.1695, 0.9991], ["C", 0.1671, 0.6636, 0.0136], ["C", 0.3342, 0.9983, 0.0142], ["C", 0.1662, 0.1641, 0.0131], ["C", 0.3318, 0.4933, 0.0144], ["C", 0.4988, 0.8282, 0.0139], ["C", 0.4989, 0.3307, 0.0146], ["C", 0.6683, 0.6627, 0.0146], ["C", 0.8305, 0.9988, 0.0131], ["C", 0.6661, 0.1643, 0.0141], ["C", 0.8358, 0.4997, 0.0148], ["C", 0.0025, 0.8325, 0.014], ["C", 0.0002, 0.3322, 0.0137], ["Si", 0.167, 0.666, 0.0554], ["Si", 0.3325, 0.9988, 0.0558], ["Si", 0.1663, 0.166, 0.0552], ["Si", 0.3326, 0.499, 0.0557], ["Si", 0.4991, 0.8317, 0.0556], ["Si", 0.4989, 0.3329, 0.0571], ["Si", 0.667, 0.6666, 0.056], ["Si", 0.8331, 0.0, 0.0552], ["Si", 0.6666, 0.1656, 0.0569], ["Si", 0.8346, 0.5008, 0.057], ["Si", 0.0006, 0.8337, 0.0556], ["Si", 0.0009, 0.3332, 0.0555], ["C", 0.1667, 0.5, 0.0697], ["C", 0.3333, 0.8333, 0.0697], ["C", 0.1667, 1.0, 0.0697], ["C", 0.3333, 0.3333, 0.0697], ["C", 0.5, 0.6667, 0.0697], ["C", 0.5, 0.1667, 0.0697], ["C", 0.6667, 0.5, 0.0697], ["C", 0.8333, 0.8333, 0.0697], ["C", 0.6667, 1.0, 0.0697], ["C", 0.8333, 0.3333, 0.0697], ["C", 0.0, 0.6667, 0.0697], ["C", 0.0, 0.1667, 0.0697], ["Si", 0.1667, 0.5, 0.1118], ["Si", 0.3333, 0.8333, 0.1118], ["Si", 0.1667, 1.0, 0.1118], ["Si", 0.3333, 0.3333, 0.1118], ["Si", 0.5, 0.6667, 0.1118], ["Si", 0.5, 0.1667, 0.1118], ["Si", 0.6667, 0.5, 0.1118], ["Si", 0.8333, 0.8333, 0.1118], ["Si", 0.6667, 1.0, 0.1118], ["Si", 0.8333, 0.3333, 0.1118], ["Si", 0.0, 0.6667, 0.1118], ["Si", 0.0, 0.1667, 0.1118], ["C", 0.1667, 0.6667, 0.1258], ["C", 0.3333, 0.0, 0.1258], ["C", 0.1667, 0.1667, 0.1258], ["C", 0.3333, 0.5, 0.1258], ["C", 0.5, 0.8333, 0.1258], ["C", 0.5, 0.3333, 0.1258], ["C", 0.6667, 0.6667, 0.1258], ["C", 0.8333, 0.0, 0.1258], ["C", 0.6667, 0.1667, 0.1258], ["C", 0.8333, 0.5, 0.1258], ["C", 0.0, 0.8333, 0.1258], ["C", 0.0, 0.3333, 0.1258], ["Si", 0.1667, 0.6667, 0.1677], ["Si", 0.3333, 0.0, 0.1677], ["Si", 0.1667, 0.1667, 0.1677], ["Si", 0.3333, 0.5, 0.1677], ["Si", 0.5, 0.8333, 0.1677], ["Si", 0.5, 0.3333, 0.1677], ["Si", 0.6667, 0.6667, 0.1677], ["Si", 0.8333, 0.0, 0.1677], ["Si", 0.6667, 0.1667, 0.1677], ["Si", 0.8333, 0.5, 0.1677], ["Si", 0.0, 0.8333, 0.1677], ["Si", 0.0, 0.3333, 0.1677], ["C", 1.0, 0.5, 0.1815], ["C", 0.1667, 0.8333, 0.1815], ["C", 0.0, 0.0, 0.1815], ["C", 0.1667, 0.3333, 0.1815], ["C", 0.3333, 0.6667, 0.1815], ["C", 0.3333, 0.1667, 0.1815], ["C", 0.5, 0.5, 0.1815], ["C", 0.6667, 0.8333, 0.1815], ["C", 0.5, 1.0, 0.1815], ["C", 0.6667, 0.3333, 0.1815], ["C", 0.8333, 0.6667, 0.1815], ["C", 0.8333, 0.1667, 0.1815], ["Si", 1.0, 0.5, 0.2235], ["Si", 0.1667, 0.8333, 0.2235], ["Si", 0.0, 0.0, 0.2235], ["Si", 0.1667, 0.3333, 0.2235], ["Si", 0.3333, 0.6667, 0.2235], ["Si", 0.3333, 0.1667, 0.2235], ["Si", 0.5, 0.5, 0.2235], ["Si", 0.6667, 0.8333, 0.2235], ["Si", 0.5, 1.0, 0.2235], ["Si", 0.6667, 0.3333, 0.2235], ["Si", 0.8333, 0.6667, 0.2235], ["Si", 0.8333, 0.1667, 0.2235], ["C", 0.1667, 0.6667, 0.2375], ["C", 0.3333, 0.0, 0.2375], ["C", 0.1667, 0.1667, 0.2375], ["C", 0.3333, 0.5, 0.2375], ["C", 0.5, 0.8333, 0.2375], ["C", 0.5, 0.3333, 0.2375], ["C", 0.6667, 0.6667, 0.2375], ["C", 0.8333, 0.0, 0.2375], ["C", 0.6667, 0.1667, 0.2375], ["C", 0.8333, 0.5, 0.2375], ["C", 0.0, 0.8333, 0.2375], ["C", 0.0, 0.3333, 0.2375], ["H", 0.1667, 0.6667, 0.2613], ["H", 0.3333, 0.0, 0.2613], ["H", 0.1667, 0.1667, 0.2613], ["H", 0.3333, 0.5, 0.2613], ["H", 0.5, 0.8333, 0.2613], ["H", 0.5, 0.3333, 0.2613], ["H", 0.6667, 0.6667, 0.2613], ["H", 0.8333, 0.0, 0.2613], ["H", 0.6667, 0.1667, 0.2613], ["H", 0.8333, 0.5, 0.2613], ["H", 0.0, 0.8333, 0.2613], ["H", 0.0, 0.3333, 0.2613], ["Sm", 0.2194, 0.2329, 0.6814], ["O", 0.4419, 0.694, 0.8513], ["O", 0.6522, 0.3379, 0.6449], ["O", 0.1971, 0.8589, 0.6444], ["Sm", 0.552, 0.2036, 0.937], ["O", 0.0665, 0.2533, 0.8246], ["O", 0.4859, 0.5016, 0.6446], ["Sm", 0.9434, 0.7755, 0.8701], ["O", 0.7944, 0.8194, 0.9014], ["O", 0.9983, 0.5289, 0.6438], ["O", 0.1843, 0.8113, 0.856], ["O", 0.2515, 0.1729, 0.8821], ["Sm", 0.2221, 0.6092, 0.865], ["O", 0.4711, 0.6738, 0.7505], ["Sc", 0.0829, 0.1892, 0.8687], ["O", 0.6976, 0.76, 0.7955], ["Sm", 0.4609, 0.884, 0.7439], ["O", 0.2428, 0.2269, 0.7526], ["O", 0.7449, 0.3708, 0.8242], ["O", 0.9206, 0.4016, 0.7562], ["Sm", 0.6815, 0.6197, 0.9305], ["O", 0.1814, 0.8342, 0.9634], ["O", 0.0015, 0.9863, 0.8478], ["Sm", 0.676, 0.4019, 0.8727], ["O", 0.786, 0.2354, 0.7031], ["O", 0.9999, 0.1419, 0.9103], ["Sm", 0.2481, 0.2304, 0.8015], ["O", 0.8496, 0.6596, 0.9647], ["O", 0.1833, 0.9969, 0.6951], ["Sm", 0.4461, 0.6604, 0.8021], ["O", 0.6618, 0.8033, 0.9643], ["Sm", 0.0077, 0.3801, 0.6773], ["O", 0.4461, 0.4425, 0.7962], ["Sm", 0.8524, 0.9936, 0.8123], ["O", 0.3225, 0.1707, 0.6429], ["O", 0.7047, 0.9547, 0.7287], ["Sm", 0.0171, 0.7363, 0.6765], ["O", 0.4589, 0.8887, 0.6948], ["Sc", 0.6234, 0.0721, 0.8784], ["O", 0.6943, 0.9831, 0.8496], ["Sm", 0.1351, 0.9805, 0.7419], ["O", 0.4103, 0.0323, 0.9064], ["Sm", 0.3986, 0.0533, 0.6736], ["O", 0.7484, 0.2503, 0.903], ["Sm", 0.9011, 0.1641, 0.742], ["O", 0.5351, 0.3842, 0.913], ["O", 0.189, 0.583, 0.8148], ["Sm", 0.4369, 0.4477, 0.7382], ["O", 0.3347, 0.6399, 0.9644], ["O", 0.862, 0.5641, 0.9032], ["Sc", 0.9976, 0.6248, 0.7459], ["O", 0.1614, 0.6247, 0.9146], ["O", 0.9591, 0.6411, 0.7933], ["Sm", 0.2002, 0.8029, 0.8048], ["O", 0.9866, 0.4979, 0.9637], ["O", 0.5976, 0.9217, 0.906], ["O", 0.2994, 0.056, 0.8154], ["O", 0.8261, 0.1829, 0.963], ["Sm", 0.676, 0.3152, 0.7321], ["Sc", 0.3059, 0.0349, 0.8634], ["Sm", 0.9839, 0.3566, 0.9251], ["O", 0.9427, 0.7645, 0.7261], ["O", 0.4878, 0.6496, 0.9093], ["O", 0.8168, 0.6559, 0.6466], ["O", 0.1566, 0.396, 0.8879], ["O", 0.9934, 0.1551, 0.6976], ["O", 0.5339, 0.0161, 0.6424], ["Sm", 0.7134, 0.5544, 0.803], ["O", 0.5011, 0.4874, 0.9651], ["Sc", 0.6235, 0.481, 0.6698], ["Sc", 0.6185, 0.7799, 0.8753], ["O", 0.079, 0.854, 0.9102], ["O", 0.1525, 0.3261, 0.644], ["Sm", 0.9524, 0.3952, 0.8042], ["O", 0.348, 0.1712, 0.9638], ["Sm", 0.5732, 0.1145, 0.8061], ["O", 0.4948, 0.3058, 0.7004], ["O", 0.9501, 0.9954, 0.7657], ["Sc", 0.0227, 0.6778, 0.935], ["Sm", 0.7121, 0.0217, 0.6776], ["O", 0.528, 0.123, 0.7571], ["O", 0.4412, 0.8732, 0.7964], ["Sm", 0.3832, 0.8129, 0.9312], ["Sm", 0.1636, 0.0617, 0.9295], ["O", 0.9875, 0.9917, 0.9639], ["O", 0.7049, 0.6146, 0.8544], ["O", 0.8488, 0.1893, 0.6439], ["O", 0.2836, 0.4508, 0.7017], ["O", 0.521, 0.1525, 0.8547], ["O", 0.1533, 0.3261, 0.9622], ["O", 0.0177, 0.5686, 0.7047], ["Sm", 0.4444, 0.6638, 0.6793], ["Sm", 0.7985, 0.9878, 0.9344], ["O", 0.7943, 0.1509, 0.7912], ["O", 0.508, 0.0003, 0.9648], ["O", 0.6828, 0.5131, 0.7537], ["O", 0.2019, 0.8075, 0.7531], ["Sm", 0.7411, 0.7703, 0.7429], ["Sm", 0.3334, 0.4474, 0.928], ["O", 0.6171, 0.6169, 0.7013], ["O", 0.3123, 0.6545, 0.6429], ["O", 0.6582, 0.8308, 0.6461]]}, "definitions": "The barrier for holes is the channel's valence edge less the insulator's, and that for electrons is the insulator's conduction edge less the channel's. By our own rule, the glass's valence edge passes over one filled level for every 20 anions, which in oxides usually puts it 0.2 to 0.7 eV under the highest, and with nitrogen can put it further. Its conduction edge passes over up to as many empty levels that are spread over fewer than ten atoms.", "notes_on_the_results": {"caveats": ["Half or more of this design's stacks partly crystallised, so its mean barriers aren't those of a wholly amorphous insulator."]}, "run_times": ["r²SCAN and HSE06 on the channel's crystal in our DFT code (8 atoms): 8 s on 16 vCPUs (Intel Xeon).", "melt, quench and vibrations of the glass with PET-MAD, 6 runs (100 atoms): 2,267 to 2,489 s each on 4 vCPUs (AMD EPYC).", "r²SCAN relaxation of the glass in our DFT code, 6 runs (100 atoms): 123 to 608 s each on 16 vCPUs (AMD EPYC, Intel Xeon).", "levels of the glass in our DFT code, once with HSE06 and twice with dielectric-dependent PBE0, 6 runs (100 atoms): 244 to 701 s each on 16 vCPUs (AMD EPYC, Intel Xeon).", "melt and quench of the insulator on the channel with PET-MAD, 10 runs (270 atoms): 1,084 to 4,039 s each on 16 vCPUs (AMD EPYC).", "r²SCAN relaxation of the stack in our DFT code, 10 runs (366 atoms): 302 to 954 s each on 16 vCPUs (AMD EPYC, Intel Xeon)."]}